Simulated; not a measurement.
{"formula": "LaY2Pt9", "space_group": "R-3m", "property": "plasma frequency and Fermi velocity", "method": {"name": "r²SCAN", "program": "The DFT code and BoltzTraP2 26.3.1", "known_error": "In our tests on 28 metals, its plasma frequencies missed the measured ones by 13% in the median and were mostly too high, most of all in the magnets Fe and FeSn, at 1.7 and 2.6 times the measured."}, "notes": ["BoltzTraP2 interpolated the bands from 663 irreducible k-points. The sums over the Fermi surface are at 300 K, without spin–orbit coupling. The plasma frequency is Drude's, unscreened. All electrons are taken to have one mean free path λ, which isn't calculated. Correlations that make electrons heavier are left out."], "structure": {"cell": {"a": 5.412, "c": 26.425}, "sites": [["La", "3a", 0, 0, 0], ["Y", "6c", 0, 0, 0.1406], ["Pt", "3b", 0, 0, 0.5], ["Pt", "6c", 0, 0, 0.3329], ["Pt", "18h", 0.1642, 0.8358, 0.2474]], "relaxed_in": "r²SCAN", "starting_structure": "a calculated one from the Alexandria database"}, "values": {"plasma_frequency_eV": 3.08, "rms_fermi_velocity_1e5_m_per_s": 2.87, "resistivity_times_mean_free_path_1e-16_ohm_m2": 16.5, "lowest_plasma_frequency_eV": 2.56, "highest_plasma_frequency_eV": 3.32, "resistivity_times_mean_free_path_along_best_axis_1e-16_ohm_m2": 14.6, "resistivity_times_mean_free_path_along_worst_axis_1e-16_ohm_m2": 22.0}, "ground_state": {"method": "r²SCAN", "program": "dft", "energy_above_hull_meV_per_atom": 13, "magnetic_order": "none"}, "notes_on_the_results": {"notes": ["The plasma frequency is 3.32 eV in the ab plane and 2.56 along c, with a root mean square of 3.08. On their own k-mesh, these sums have 0.83 states per eV and atom at the Fermi level.", "The resistivity times λ is 14.6 × 10⁻¹⁶ Ω m² in the ab plane and 22.0 along c, with a harmonic mean of 16.5."]}, "run_times": {"this_property": ["r²SCAN single point with band energies (12 atoms, 242 k-points, bands at 48 k-points): 25 s on 4 vCPUs (AMD EPYC).", "r²SCAN single point with band energies, 6 runs (12 atoms, 242 k-points): from 12 s (bands at 98 k-points) to 40 s (bands at 663 k-points) on 16 vCPUs (AMD EPYC), summing to 2.6 min.", "BoltzTraP2, band interpolation and Boltzmann transport, 4 runs (12 atoms, 9 bands): from 3 s (48 irreducible k-points) to 5 s (663 irreducible k-points) on 4 vCPUs (AMD EPYC), summing to 15 s.", "Together these used 44 vCPU-minutes."]}}